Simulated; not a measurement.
{"formula": "Ba2Mg4GaSi3", "space_group": "P-4m2", "property": "optical response and colour of a metal", "method": {"name": "r²SCAN", "program": "dft", "known_error": "In our tests on 21 metals, its reflectance near 633 nm missed the measured one by 4 percentage points in the median, but by 19 to 28 in copper, TiN and AuAl₂, and in an earlier test by 38 in VN."}, "notes": ["The spectrum is that of independent particles, without local fields or spin–orbit coupling. The free electrons' damping isn't calculated, but taken as 0.1 eV. The transitions between bands are smeared by 0.1 eV, and their lifetimes, which would smooth peaks and dips, are left out.", "A reflectance is a flat surface's at normal incidence, and the colour is that of its mirror reflection in daylight. They and ε are means over polarisations. The film is free-standing and has that mean ε, and the sunlight is AM1.5G. The sphere is far smaller than the wavelength, and a value for a range is a mean over photon energy. The dip is the lowest clear local minimum from 390 to 750 nm, and its place is only rough.", "The lowest plasmon is taken as the first energy at which ε₁ rises through zero with an ε₂ under 2, or under 5 if that zero is sharp. The strongest peak of energy loss can lie far higher. Over 8 eV ε₁ often grazes zero, so the plasmon can be many eV wide, and another zero could have counted. Its energy hasn't been tested against measurement."], "values": {"unscreened_plasma_energy_of_free_electrons_eV": 3.42, "least_unscreened_plasma_energy_over_polarisations_eV": 1.08, "polarisation_of_plasmon_and_onset": "across c", "lowest_plasmon_eV": 11.73, "interband_onset_eV": null, "reflectance_percent": {"450 nm": 47, "550 nm": 41, "633 nm": 37, "650 nm": 37}, "permittivity_at_633_nm": {"ε1": 8.4, "ε2": 11}, "dip_in_reflectance": {"wavelength_nm": 630, "reflectance_percent": 37}, "interband_ε2": {"0.5 eV": 20, "0.75 eV": 16, "1 eV": 15, "1.25 eV": 12, "1.5 eV": 8.9, "2 eV": 11, "3 eV": 19, "5 eV": 5.5}, "colour_CIELAB": {"L*": 70, "a*": -3, "b*": -7, "C*": 8}, "sunlight_absorbed_by_an_opaque_piece_percent": 52, "daylight_through_a_10_nm_film_percent": 31, "width_of_hyperbolic_range_eV": 0.0, "absorption_of_a_small_sphere_in_water_um2_per_um3": {"400 to 700 nm": 12, "700 to 1350 nm": 8.4}, "mean_interband_ε2_from_800_to_2500_nm": 14}, "structure": {"cell": {"a": 4.632, "c": 11.448}, "sites": [["Ba", "2g", 0, 0.5, 0.2495], ["Mg", "1a", 0, 0, 0], ["Mg", "1b", 0.5, 0.5, 0], ["Mg", "2g", 0, 0.5, 0.6309], ["Ga", "1c", 0.5, 0.5, 0.5], ["Si", "1d", 0, 0, 0.5], ["Si", "2g", 0, 0.5, 0.8669]], "relaxed_in": "r²SCAN", "starting_structure": "a calculated one from the Alexandria database"}, "ground_state": {"method": "r²SCAN", "program": "dft", "energy_above_hull_meV_per_atom": 55, "magnetic_order": "none"}, "notes_on_the_results": {"notes": ["The free electrons' plasma energy is 3.42 eV (4.1 across c and 1.1 along c). The plasmon is given for light polarised across c, where the crystal conducts best. That polarisation's ε₁ first rises through zero at 1.61 eV, but with an ε₂ of 8.7 that is too damped to count as a plasmon. The lowest zero that is sharp, or has little loss, is the plasmon at 11.73 eV.", "Up to 8 eV, the mean ε₂ of the transitions between bands has a local peak of 19 at 3.1 eV. For light polarised across c, the ε₂ of the transitions between bands is already over 1 at 0.3 eV, the lowest energy that is looked at, so no onset is given. A clear window, in which it stays under 1 just above the plasmon, is looked for only where the plasmon lies under 5 eV.", "At 633 nm, by axis, ε is 4.6 + 8.2i across c and 16 + 16i along c. Depending on the polarisation, it reflects 32% across c and 46% along c, a contrast of 13 points by the unrounded values.", "Between 0.5 and 5 eV, a small sphere of it in water absorbs with its most prominent peak at 1.53 eV, where its cross-section for each volume is 13 μm² per μm³ and ε is −1.5 + 8.9i for the polarisation that absorbs most. By 5 eV that cross-section has risen further, to 94. The sphere's plasmon needs ε₁ near −3.5 and a small ε₂.", "From 0.3 eV, the lowest energy that is looked at, to 1.60 eV, ε₁ is negative for one polarisation and positive for another, and that is the widest of several such stretches. But to count as hyperbolic it has to be larger in size than ε₂ in both, and no such range is 0.05 eV wide. Within that stretch it comes nearest at 0.77 eV, where ε is −19 + 23i across c and 7.5 + 8.8i along c."]}, "run_times": {"this_property": ["r²SCAN single point with independent-particle optics (10 atoms, 256 k-points, 128-point k-mesh for the optics, 122 bands, k·p interpolation between the k-points): 2.8 min on 4 vCPUs (Intel Xeon)."]}}